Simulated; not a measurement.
{"formula": "Sr2F5", "space_group": "Ibam", "property": "lattice thermal conductivity", "of": {"temperature_K": 300}, "method": {"name": "harmonic phonons by finite displacements in r²SCAN", "program": "Our DFT code for the forces and phonopy 4.13 for the interpolation, with our own scripts for the force constants and sums", "known_error": "In our tests of r²SCAN, 11 of 136 crystals with a measured structure had an imaginary mode, and in 7 crystals whose lowest mode was at 20i to 73i cm⁻¹, VASP's lay within 9 cm⁻¹ of it."}, "notes": ["The electrons are smeared by 0.15 eV, which weakens any anomaly that comes from the Fermi surface.", "The k-points can move a metal's low modes far: in our tests a denser mesh raised one by half in one metal, and made a large imaginary one real in another.", "The spectrum is that of this magnetic state, and weak moments that the real metal lacks could hide an instability.", "Wavevectors q are in the reciprocal axes of the conventional cell.", "The remaining notes are on the crystal's structure and ground state.", "r²SCAN can give a metal moments that are too large, or that the real one lacks, and can choose the wrong order."], "caution": "The crystal's structure or ground state is in some doubt; see the notes after the results.", "values": {"conductivity_W_per_m_K": null}, "structure": {"cell": {"a": 6.52, "b": 12.836, "c": 4.68}, "sites": [["Sr", "8j", 0.2294, 0.3831, 0], ["F", "4a", 0, 0, 0.25], ["F", "8g", 0, 0.2337, 0.25], ["F", "8j", 0.1442, 0.5771, 0]], "relaxed_in": "r²SCAN", "starting_structure": "a calculated one from the Alexandria database"}, "ground_state": {"method": "r²SCAN", "program": "our DFT code", "energy_above_hull_meV_per_atom": 32, "magnetic_order": "ferromagnetic", "kind_of_order_is_decided_in_this_method": false}, "notes_on_the_results": {"notes": ["No conductivity was calculated, since the Boltzmann equation needs every phonon to be real.", "There are imaginary modes at 1 of the 5 wavevectors that were calculated. The lowest calculated mode is 24i cm⁻¹ at q = (1/2, 0, 1/2). It has 57% of its kinetic energy on Sr and 43% on F. F moves furthest. So in r²SCAN the crystal would distort at 0 K, but that functional can invent such a mode in a magnetic metal. In our test it gave a stable ferromagnet (hcp Co) a mode of about 250i cm⁻¹ in two codes, where PBEsol has a real one at 266 cm⁻¹. The interpolation between the waves goes down to 53i cm⁻¹, which may be its own error.", "The remaining notes are on the crystal's structure and ground state.", "The magnetic order is undecided, since the lowest states are too close to rank with confidence.", "The crystal's carriers and moments are those of holes in its anions' p bands. A functional without exact exchange spreads such holes too far, and so can a hybrid on the same symmetric structure. A real crystal would probably trap them, on single anions or in bonds between two, and not be a magnetic metal."]}, "run_times": {"this_property": ["Our DFT code, r²SCAN single point, 81 runs (spin-polarised): from 12 s (14 atoms, 192 k-points) to 1.8 min (28 atoms, 256 k-points) on 16 vCPUs (AMD EPYC), summing to 67 min.", "phonopy, phonon spectrum and thermal properties from given force constants (14 atoms): 3 s on 4 vCPUs (Intel Xeon).", "phonopy, phonon density of states from given force constants (14 atoms): 2 s on 4 vCPUs (Intel Xeon).", "Together these used 18 vCPU-hours."]}}